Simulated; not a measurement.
{"formula": "CuGeIrS4", "space_group": "Imma", "property": "dielectric response", "method": {"name": "r²SCAN perturbation theory, at 0 K", "program": "dft", "known_error": "In our tests against measurements, in r²SCAN, electronic permittivities over 5, in transition metals' compounds, were typically 16% too high (12 crystals), and static ones under 20 in those compounds were 13% off (10, mostly measured at room temperature)."}, "notes": ["In our tests on crystals that have gaps under 1.5 eV and no Pb or Bi, the electronic permittivity was up to 40% off.", "Our six compounds of Cu had electronic permittivities 15 to 38% too high.", "The indices and the reflectance, at normal incidence, hold well below the gap and above the vibrations, and the polarisability is by Clausius and Mossotti's relation. A single permittivity is a mean over directions, and the single index and the reflectance follow from the mean electronic permittivity. The principal indices are listed lowest first, and the birefringence is their spread.", "Tensors have x along a and y in the plane of a and b, and a Born tensor is that of the atom at its site's listed position, with a row for each direction of the field. An element's sites are numbered in the structure's order.", "The listed frequencies are harmonic, at Γ and transverse, with each degenerate set given once. Stability away from Γ wasn't calculated.", "The values leave out spin–orbit coupling.", "The remaining notes are on the crystal's structure and ground state.", "r²SCAN puts Cu's and Ag's filled d levels too high, so such a compound's gap is typically 0.6 to 1.1 eV too narrow, and can close."], "caution": "Some of these results are doubtful; see the notes after them.", "values": {"static_permittivity": 14.5, "electronic_permittivity": 11.4, "ionic_permittivity": 3.09, "refractive_index": 3.37, "principal_refractive_indices": [3.271, 3.399, 3.446], "birefringence": 0.175, "reflectance_below_the_gap": 0.294, "electronic_polarisability_Å3_per_formula_unit": 22.5, "static_permittivity_tensor": [[16.8, 0, 0], [0, 13.4, 0], [0, 0, 13.2]], "electronic_permittivity_tensor": [[10.7, 0, 0], [0, 11.9, 0], [0, 0, 11.6]], "born_charges_e": [{"site": "Cu", "mean": 0.29, "tensor": [[0.38, 0, 0], [0, 0.18, 0], [0, 0, 0.32]]}, {"site": "Ge", "mean": 3.76, "tensor": [[4.7, 0, 1.31], [0, 3.38, 0], [1.48, 0, 3.2]]}, {"site": "Ir", "mean": -0.69, "tensor": [[-0.75, 0, 0], [0, 0.13, -0.47], [0, -0.63, -1.44]]}, {"site": "S1", "mean": -1.21, "tensor": [[-1.73, 0, 0], [0, -1.12, 0.09], [0, 0.11, -0.79]]}, {"site": "S2", "mean": -0.47, "tensor": [[-0.44, 0, -0.16], [0, -0.73, 0], [-0.16, 0, -0.25]]}], "infrared_active_frequencies_cm-1": [104, 112, 117, 120, 120, 177, 196, 199, 200, 250, 255, 300, 305, 305, 338, 339, 346, 351, 372, 401], "permittivity_that_each_adds": [0.97, 0.05, 0.0, 0.05, 0.0, 0.19, 0.0, 0.43, 0.15, 0.26, 0.57, 0.11, 0.05, 0.04, 0.0, 0.02, 0.16, 0.02, 0.03, 0.0], "other_optical_frequencies_cm-1": [98, 115, 115, 116, 148, 235, 267, 284, 294, 296, 313, 317, 318, 331, 331, 343, 354, 393, 418], "highest_polar_longitudinal_frequency_cm-1": 401}, "structure": {"cell": {"a": 6.984, "b": 7.114, "c": 9.802}, "sites": [["Cu", "4e", 0, 0.25, 0.6214], ["Ge", "4c", 0.25, 0.25, 0.25], ["Ir", "4a", 0, 0, 0], ["S", "8h", 0, 0.0109, 0.2407], ["S", "8i", 0.2246, 0.25, 0.0076]], "relaxed_in": "r²SCAN", "starting_structure": "a guess, made by putting other elements into another crystal's structure, and relaxing or resizing it with learned potentials"}, "ground_state": {"method": "r²SCAN", "program": "dft", "energy_above_hull_meV_per_atom": 0, "magnetic_order": "none"}, "notes_on_the_results": {"notes": ["The k-mesh may be coarse for the vibrations. It wasn't refined further, since a small error in their forces would change the static permittivity by under 4%.", "The least direct gap is only 0.86 eV in r²SCAN, whose gaps are usually too narrow, so the electronic permittivity and the figures that grow with it may be too large. In our tests r²SCAN's ε∞ was 7% above measurement in GaAs, but 29% in Cu₂O, whose band edge has d states.", "Of the 3.09 that the ions add to the mean permittivity, 0.97 comes from the vibration at 104 cm⁻¹ (kinetic energy 66% Ge, 12% S, 11% Cu and 10% Ir), 0.57 from that at 255 cm⁻¹ (78% S and 18% Ge) and 0.43 from that at 199 cm⁻¹ (64% Ge, 14% Ir, 11% Cu and 11% S). The polar vibrations' mean frequency, weighted by what each adds and taken over inverse squares, is 152 cm⁻¹.", "The lowest optical vibration's kinetic energy is 71% Ge, 19% Ir and 11% S, and the highest one's 100% S.", "The structure's symmetry forbids piezoelectricity."]}, "run_times": {"this_property": ["r²SCAN DFPT Γ-point phonons, permittivity and Born charges with their ground state (14 atoms, 5×5×5 k-mesh, further k-points of its own for the field's response): 1.7 min on 16 vCPUs (AMD EPYC)."]}}